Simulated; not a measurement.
{"formula": "CuH", "space_group": "P6_3mc", "property": "relaxed structure and ground state", "method": {"name": "HSEsol", "program": "dft", "in_general": "The crystal is relaxed with density functional theory in a plane-wave PAW code, using HSEsol, a hybrid of PBEsol with a quarter of exact exchange at short range, with spin. DFT starts from a learned potential's guess (PET-MAD or PET-OMat) where that lies near the starting structure, and from the starting structure too where the guess goes far. A few collinear magnetic orders are tried wherever a moment survives, and the relaxation keeps the starting symmetry unless such an order lowers it. All this is at 0 K, for perfectly ordered crystals, without zero-point energy, spin–orbit coupling, a Hubbard U or long-range dispersion forces. Here r²SCAN relaxes each crystal first and searches its magnetic orders. HSEsol then relaxes it again on a coarser k-mesh, and its energy is corrected to the usual mesh by the change that r²SCAN shows between the two. In HSE06, where we tested it, that leaves an error of about 2 meV per atom in an insulator, and up to 20 in a metal. Where both functionals give a crystal no moments and a gap of over 0.15 eV, and r²SCAN shows that the coarser mesh displaces its structure, that is corrected in the same way.", "caveats": ["HSEsol keeps HSE06's screening length, which HSE06's authors chose partly by its agreement with 13 solids' measured band gaps, and this crystal may have been among them."]}, "values": {"volume_Å3_per_atom": 7.8, "density_g_per_cm3": 6.87, "formation_energy_eV_per_atom": 0.015, "band_gap_eV": 1.48, "least_direct_gap_eV": 2.36, "magnetic_order": "none"}, "structure": {"cell": {"a": 2.828, "c": 4.502}, "sites": [["Cu", "2b", "1/3", "2/3", 0], ["H", "2b", "1/3", "2/3", 0.3822]], "relaxed_in": "HSEsol", "starting_structure": "a measured one from the Crystallography Open Database", "before_relaxation": {"space_group": "P6_3mc", "cell": {"a": 2.893, "c": 4.614}, "sites": [["Cu", "2b", "1/3", "2/3", 0], ["H", "2b", "1/3", "2/3", 0.385]]}}, "measured": ["Measured at an unlisted temperature: a = 2.893 Å and c = 4.614 Å (Wyckoff, Crystal Structures, volume 1, 1963; COD 9008866). The relaxed volume is 6.8% smaller. In the measured cell, the relaxed fractional coordinates put every atom within 0.01 Å of its measured place."], "notes_on_the_results": {"notes": ["Relaxed CuH: space group P6_3mc, 4 atoms in the primitive cell, 7.80 Å³ per atom, 6.87 g/cm³", "Neighbours: Cu has 4 H at 1.72 Å and 12 Cu (6 at 2.78 and 6 at 2.83 Å) [CuH₄ tetrahedron]. H has 4 Cu at 1.72 Å.", "Formation energy: 0.015 eV per atom, from fcc Cu (space group Fm-3m) and H₂ molecules.", "Magnetism: no moments. No lower state with moments came from a search in r²SCAN, or from a start with high spins in HSEsol.", "r²SCAN had relaxed the crystal to 7.87 Å³ per atom.", "Band gap (HSEsol): 1.48 eV, indirect, from a point near k = (0.24, 0.24, 0) to Γ. The least direct gap is 2.36 eV, at a point near k = (0.33, 0.33, 0). On this structure r²SCAN's gap is 0.80 eV, and its least direct gap is 1.66 eV. Here k is in the reciprocal axes of the conventional cell."]}, "run_times": {"this_calculation": ["r²SCAN single point, 5 runs (4 atoms): from 3 s (320 k-points, spin-polarised) to 3 s (320 k-points) on 4 vCPUs (AMD EPYC), summing to 15 s.", "r²SCAN relaxation (4 atoms, 726 k-points, 7 steps): 4 s on 4 vCPUs (AMD EPYC).", "HSEsol single point, 4 runs (4 atoms, 320 k-points): from 6 s to 48 s (spin-polarised) on 16 vCPUs (AMD EPYC), summing to 77 s.", "PBEsol+U single point (4 atoms, 100 k-points, spin-polarised): 2 s on 4 vCPUs (AMD EPYC).", "HSEsol relaxation (4 atoms, 320 k-points, 4 steps): 20 s on 16 vCPUs (AMD EPYC).", "r²SCAN single point with band energies, 5 runs (4 atoms, 847 k-points): from 3 s (bands at 26 k-points) to 6 s (bands at 301 k-points) on 4 vCPUs (AMD EPYC), summing to 18 s.", "HSEsol single point with band energies (4 atoms, 600 k-points, bands at 3 k-points): 23 s on 16 vCPUs (Intel Xeon).", "Together these used 35 vCPU-minutes."]}}